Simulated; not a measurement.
{"formula": "Ca3(PO4)2", "space_group": "R-3m", "property": "point defect", "of": {"defect": "Ca vacancy", "site": ["Ca", "6c", 0, 0, 0.2032]}, "method": {"name": "HSE06 supercell at one k-point, with the atoms held where r²SCAN left them after a search in PBEsol, and corrected for its size", "program": "VASP 6.6.1, with our DFT code for the band gap and the permittivities, and pydefect 0.10.1 for the correction", "known_error": "This sort of defect wasn't checked systematically, but donors' levels deeper than 0.1 eV were 0.3 eV from measured ones on average, and anion vacancies' 0.5 eV; it binds localised holes less deeply than our study in r²SCAN, by up to 2 eV in the widest gaps."}, "notes": ["Only the nearest neighbours are listed, so longer bonds may be left out.", "The remaining notes are on the crystal's structure and ground state.", "The measured crystal that matches it was made under high pressure, and may be only metastable at normal pressure.", "A real form can lie above another if it is made at high pressure or temperature. DFT can also misrank two forms, as r²SCAN puts rutile above anatase, and hcp Co above bcc.", "The gap in r²SCAN is typically 20 to 30% too narrow, by our tests."], "caution": "Some of these results are doubtful; see the notes after them.", "structure": {"cell": {"a": 5.245, "c": 18.638}, "sites": [["Ca", "3a", 0, 0, 0], ["Ca", "6c", 0, 0, 0.2032], ["P", "6c", 0, 0, 0.4051], ["O", "6c", 0, 0, 0.3233], ["O", "18h", 0.1602, 0.8398, 0.567]], "relaxed_in": "r²SCAN", "starting_structure": "a measured one from the Crystallography Open Database"}, "values": {"host_band_gap_eV": 7.48, "stable_charges": [1, 0, -1, -2], "transition_levels": [{"charges": "+1/0", "above_valence_band_eV": 0.34, "below_conduction_band_eV": 7.15}, {"charges": "0/-1", "above_valence_band_eV": 0.77, "below_conduction_band_eV": 6.72}, {"charges": "-1/-2", "above_valence_band_eV": 0.84, "below_conduction_band_eV": 6.65}]}, "ground_state": {"method": "r²SCAN", "program": "our DFT code", "energy_above_hull_meV_per_atom": 15, "magnetic_order": "none"}, "notes_on_the_results": {"notes": ["Charges from +2 to −2 were calculated, in a supercell of 78 atoms whose images lie 10.1 Å apart. There, at one mean-value k-point, away from Γ, VASP relaxed 31 defect structures with PBEsol, and then, with r²SCAN, the best at each charge that the defect held. A relaxation stops, often at its first step in the second functional, once it is predicted to gain under 4 meV more in the first or 8 meV in the second, and that gain is counted. One that runs out of steps may have up to 50 meV left. The size correction (after Kumagai and Oba) uses a static permittivity of 9 to 35 by axis. Of two sites it is on the one that is lowest at a charge of −2, by 1.91 eV in PBEsol. Its other charges were started only there, and on another site its levels may differ.", "VASP then ran HSE06 on four of the defect's structures and on the perfect cell, with the atoms held. Those are the states that were stable in r²SCAN or might become so, and the hybrid hasn't tested any other charge. The valence-band top is the perfect cell's highest level, moved by r²SCAN's step from its k-point to the true top, and the gap of 7.5 eV is HSE06's by our DFT code.", "As the Fermi level rises through the gap, the defect's charge goes from +1 to 0, then −1, then −2. (+1/0) lies 0.34 eV above the valence-band top and 7.15 eV below the conduction-band bottom. (0/−1) lies 0.77 eV above the valence-band top and 6.72 eV below the conduction-band bottom. (−1/−2) lies 0.84 eV above the valence-band top and 6.65 eV below the conduction-band bottom.", "Counting from the valence-band top, the study from r²SCAN's energies, in the same gap, has (+1/0) not settled; (0/−1) not settled; (−1/−2) at 1.65 eV. That study's energy at a charge of −1 isn't plain r²SCAN's, whose self-interaction tends to spread a carrier. The trapped hole's energy is taken from its orbital, as calculated in the same structure without that carrier. Not all of that study's levels are settled.", "At a charge of −2, its 10 nearest O (at first 2.24 to 2.68 Å away) move about 0.1 Å outwards. At a charge of −1, with one unpaired electron and 70% of the atoms' spin on one O, its 10 nearest O (at first 2.24 to 2.68 Å away) move about 0.1 Å outwards. At a charge of 0, one O atom nearby moves 1.2 Å, and then has 1 O at 1.51 Å and 1 P at 1.67 Å, while one other O atom moves 1.0 Å towards the site. At a charge of +1, with one unpaired electron and 94% of the atoms' spin on two O, one O atom nearby moves 1.3 Å towards the site, and then has 1 O at 1.35 Å, while 2 other O atoms move 0.7 to 0.9 Å.", "At a charge of +1, HSE06 leaves a force of 1.4 eV/Å, net of any in the perfect cell, on an atom, so that state might gain up to some tenths of an eV by relaxing. With self-interaction taken out, the study in r²SCAN traps a hole 1.65 eV from the valence-band top, at a charge of −1. Methods can differ by half an eV or more on such a carrier, even on one structure.", "At a charge of +2 at least one starting structure didn't settle, or rearranged the whole cell, and is left out. At a charge of 0 or above, the vacancy's holes can bond the anions around it in many ways. So further starting structures brought those anions together, or moved one towards the empty site. The most promising new structures, if any, were also relaxed in r²SCAN, and count where it finds them clearly lower. A still lower one isn't ruled out.", "The charge −1 is stable by only 0.03 eV, which is within this method's error, so it may not be stable at all. HSE06 often makes so wide a gap too narrow, by a few tenths of an eV or, in the widest, by over 2 eV, so levels may lie further from one edge or both than is given, and one just inside the true gap may be missed.", "The remaining notes are on the crystal's structure and ground state.", "The crystal lies 15 meV per atom above another structure of this formula, one from the Materials Project in space group R3."]}, "run_times": {"this_property": ["Our DFT code, r²SCAN single point (13 atoms, 108 k-points): 6 s on 4 vCPUs (Intel Xeon).", "Our DFT code, HSE06 single point with band energies (13 atoms, 36 k-points, bands at 1 k-point): 14 s on 16 vCPUs (AMD EPYC).", "Our DFT code, r²SCAN single point with band energies (13 atoms, 196 k-points, bands at 4 k-points): 7 s on 4 vCPUs (Intel Xeon).", "Our DFT code, r²SCAN DFPT Γ-point phonons, permittivity and Born charges with their ground state (13 atoms, 108 k-points, further k-points of its own for the field's response): 18 s on 16 vCPUs (AMD EPYC).", "pydefect, finite-size charge corrections, 32 runs: 2 to 4 s each on 4 vCPUs, summing to 78 s.", "Its runs, timed or not, include those on the perfect crystal, and the semilocal search for the defect's structures."]}}